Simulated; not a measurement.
{"formula": "LaCu2Ga", "space_group": "P6_3/mmc", "property": "magnetic ground state among collinear orders", "method": {"name": "r²SCAN", "program": "dft", "known_error": "On metals with no moment on V to Ni or in an f shell in our tests, it told rightly whether a magnet has a net moment or is an antiferromagnet in 4 of 7, gave moments to 7 of 18 that have no magnetic order, and made weak magnets' moments several times too large. Its competing phases and elements may have used any of our builds. Put on one zero, their energies agreed within 0.13 meV per atom in nine of ten, but about one magnetic run in fifty ended in another state."}, "notes": ["The moments are spins alone, and a site's is that within a sphere whose radius is about 0.4 of its atom's shortest bond.", "The polarisation is averaged over about 0.1 eV."], "caution": "Some of these results are doubtful; see the notes after them.", "values": {"magnetic_order": "ferromagnetic", "kind_of_order_is_decided_in_this_method": false, "net_moment_μB_per_formula_unit": 0.22, "magnetisation_T": 0.033, "site_moments_μB": {"La": 0.06}, "spin_polarisation_at_fermi_level_percent": 31}, "structure": {"cell": {"a": 4.225, "c": 10.096}, "sites": [["La", "2c", "1/3", "2/3", 0.25], ["Cu", "4f", "1/3", "2/3", 0.5464], ["Ga", "2a", 0, 0, 0]], "relaxed_in": "r²SCAN", "starting_structure": "a calculated one from the Alexandria database"}, "ground_state": {"method": "r²SCAN", "program": "dft", "energy_above_hull_meV_per_atom": 47}, "notes_on_the_results": {"notes": ["The magnetic order is undecided, since the lowest states are too close to rank with confidence. The values are for one of them. DFT often gives a metal weak moments that the real one lacks, so this one's may not be real.", "No state is clearly lower than this one, of those found from seven collinear starts. With the full k-points, and relaxed only where that promised a gain, the best other state, which has no moments, lies 1.0 meV per La higher. Most of the moment lies outside the spheres of the atoms that count as magnetic, so these energies aren't couplings between those atoms' spins. One rougher run, whose opposed spins are slight within the atomic spheres, ended 0.6 meV per La below parallel spins, and isn't counted among the other states."]}}